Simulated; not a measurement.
{"series": "Guests on O's site in BaTiO3 (R3m)", "what_changes": "the guest", "about": "These values are gathered from the members' own records, and the series may have further members that aren't given here. A pair of members is compared in the methods that have both. The methods disagree on it if two put it in opposite orders, each by more than any stated margin, and it's otherwise too close to tell if one is within that margin. Signs are counted likewise. A percentage is null where the mean size is within the margin. Agreement between methods doesn't show that they're right.", "quantities": [{"quantity": "the donor level, at which it stops being positive, in eV below the conduction-band bottom", "methods_and_checks": ["Each member is one guest atom in a supercell at one k-point, corrected for the cell's size, and usually by a larger cell in r²SCAN, which in narrow gaps has four. With VASP its structures were searched for in PBEsol and relaxed in r²SCAN, with rVV10 where that is named. The hybrids HSE06 and DD-RSH-CAM, in our DFT code, start mainly from those and from each other's, and r²SCAN's levels are set against HSE06's band edges, so the three aren't independent. Spin–orbit coupling is left out. Where an element has several sites, members may be on different ones. A value that isn't settled is left out, and the members' own records have further doubts. On 104 measured levels r²SCAN was 14% of the gap off on average, which passed our mark. It missed on 3d metals on a site and in Ge. On 105 measured levels HSE06 was 13% of the gap off on average, which passed our mark. It missed on 3d metals on a site, on interstitials and in Ge. On 98 measured levels DD-RSH-CAM was 16% of the gap off on average, which passed our mark. It missed on 3d metals on a site, on interstitials, in Ge, on single acceptors, on interstitial hydrogen and on 3d metals. The tests of the method as it's run here weren't blind: the calculation, and our rules for which values count, were refined after results on those cases had been seen, though nothing was fitted to them. In earlier blind tests against measurement, all three passed our mark on hydrogen and missed it on single donors, and r²SCAN passed it on 3d metals and missed it on single acceptors. A level in the gap is never negative, so the tally of signs says nothing here."], "members": [{"member": "H", "note": "None is counted, though there may be one, in r²SCAN. It isn't settled in HSE06 and DD-RSH-CAM."}, {"member": "B", "note": "It is (+1/−1) in DD-RSH-CAM. It isn't settled in r²SCAN and HSE06. At a charge of −2 the larger supercell gave no usable energy for its lowest state.", "DD-RSH-CAM": 0.77}, {"member": "C", "note": "It is (+4/0) in r²SCAN. It is (+1/−2) in HSE06.", "r²SCAN": 1.44, "HSE06": 1.34, "DD-RSH-CAM": 1.77}, {"member": "N", "note": "It is (+2/−1) in HSE06 and DD-RSH-CAM.", "r²SCAN": 2.41, "HSE06": 2.37, "DD-RSH-CAM": 2.78}, {"member": "F", "note": "It rests on a trapped carrier's orbital in r²SCAN.", "r²SCAN": 0.43, "HSE06": 0.62, "DD-RSH-CAM": 1.35}, {"member": "Si", "note": "It is (+2/0) in each method. HSE06 isn't given the part of the larger supercell's change that it has already gained.", "r²SCAN": 0.36, "HSE06": 0.36, "DD-RSH-CAM": 0.81}, {"member": "P", "note": "It is (+3/−1) in r²SCAN and HSE06. It isn't settled in DD-RSH-CAM. It was also given starting structures that our other runs suggested, which other members may have lacked.", "r²SCAN": 1.27, "HSE06": 1.3}, {"member": "S", "note": "It is (+2/0) in each method.", "r²SCAN": 2.56, "HSE06": 2.56, "DD-RSH-CAM": 3.02}, {"member": "Cl", "note": "None is counted, though there may be one, in r²SCAN. It isn't settled in HSE06 and DD-RSH-CAM."}, {"member": "As", "note": "It is (+3/0) in r²SCAN.", "r²SCAN": 1.44, "HSE06": 1.41, "DD-RSH-CAM": 1.86}, {"member": "Se", "note": "It is (+2/0) in each method.", "r²SCAN": 2.38, "HSE06": 2.43, "DD-RSH-CAM": 2.91}, {"member": "Br", "note": "It isn't settled in r²SCAN.", "HSE06": 0.2, "DD-RSH-CAM": 0.9}], "agreement": {"margin": 0.05, "all methods": {"on_each_member's_sign": {"agree": 9, "disagree": 0}, "on_each_pair's_order": {"agree": 31, "disagree": 1, "too_close_to_tell": 3}}, "HSE06 against DD-RSH-CAM": {"on_each_member's_sign": {"agree": 8, "disagree": 0}, "on_each_pair's_order": {"agree": 27, "disagree": 1}, "mean_difference": -0.514, "mean_absolute_difference_as_percent_of_the_mean_size": 26.7, "mean_absolute_difference_in_changes_between_members_as_percent_of_their_mean_size": 12.3}, "r²SCAN against DD-RSH-CAM": {"on_each_member's_sign": {"agree": 7, "disagree": 0}, "on_each_pair's_order": {"agree": 19, "disagree": 0, "too_close_to_tell": 2}, "mean_difference": -0.497, "mean_absolute_difference_as_percent_of_the_mean_size": 24.0, "mean_absolute_difference_in_changes_between_members_as_percent_of_their_mean_size": 19.8}}}, {"quantity": "the acceptor level, at which it turns negative, in eV above the valence-band top", "methods_and_checks": ["Each member is one guest atom in a supercell at one k-point, corrected for the cell's size, and usually by a larger cell in r²SCAN, which in narrow gaps has four. With VASP its structures were searched for in PBEsol and relaxed in r²SCAN, with rVV10 where that is named. The hybrids HSE06 and DD-RSH-CAM, in our DFT code, start mainly from those and from each other's, and r²SCAN's levels are set against HSE06's band edges, so the three aren't independent. Spin–orbit coupling is left out. Where an element has several sites, members may be on different ones. A value that isn't settled is left out, and the members' own records have further doubts. On 104 measured levels r²SCAN was 14% of the gap off on average, which passed our mark. It missed on 3d metals on a site and in Ge. On 105 measured levels HSE06 was 13% of the gap off on average, which passed our mark. It missed on 3d metals on a site, on interstitials and in Ge. On 98 measured levels DD-RSH-CAM was 16% of the gap off on average, which passed our mark. It missed on 3d metals on a site, on interstitials, in Ge, on single acceptors, on interstitial hydrogen and on 3d metals. The tests of the method as it's run here weren't blind: the calculation, and our rules for which values count, were refined after results on those cases had been seen, though nothing was fitted to them. In earlier blind tests against measurement, all three passed our mark on hydrogen and missed it on single donors, and r²SCAN passed it on 3d metals and missed it on single acceptors. A level in the gap is never negative, so the tally of signs says nothing here."], "members": [{"member": "H", "note": "None is counted, though there may be one, in r²SCAN. It isn't settled in HSE06 and DD-RSH-CAM."}, {"member": "B", "note": "It is (+1/−1) in DD-RSH-CAM. It isn't settled in r²SCAN and HSE06. At a charge of −2 the larger supercell gave no usable energy for its lowest state.", "DD-RSH-CAM": 4.42}, {"member": "C", "note": "It is (0/−2) in r²SCAN and DD-RSH-CAM. It is (+1/−2) in HSE06.", "r²SCAN": 2.72, "HSE06": 2.82, "DD-RSH-CAM": 3.48}, {"member": "N", "note": "It is (+2/−1) in HSE06 and DD-RSH-CAM.", "HSE06": 1.78, "DD-RSH-CAM": 2.42}, {"member": "F", "note": "None is counted, though there may be one, in each method."}, {"member": "Si", "note": "None is counted, though there may be one, in r²SCAN. It isn't settled in HSE06 and DD-RSH-CAM. HSE06 isn't given the part of the larger supercell's change that it has already gained."}, {"member": "P", "note": "It is (+3/−1) in r²SCAN and HSE06. It isn't settled in DD-RSH-CAM. It was also given starting structures that our other runs suggested, which other members may have lacked.", "r²SCAN": 2.69, "HSE06": 2.86}, {"member": "S", "note": "None is counted, though there may be one, in each method."}, {"member": "Cl", "note": "None is counted, though there may be one, in r²SCAN. It isn't settled in HSE06 and DD-RSH-CAM."}, {"member": "As", "r²SCAN": 2.72, "HSE06": 2.88, "DD-RSH-CAM": 3.48}, {"member": "Se", "note": "None is counted, though there may be one, in each method."}, {"member": "Br", "note": "None is counted, though there may be one, in each method."}]}, {"quantity": "formation energy from the elements at 0 K, with the Fermi level in mid-gap, in eV", "methods_and_checks": ["The guest comes from its element at 0 K, and any atom that it replaces returns to its own, so no compound limits their chemical potentials. The Fermi level is in the middle of HSE06's gap, and each method has its own lowest charge there. The elements have r²SCAN's structures and magnetic orders in each method, but for weak moments and moves worth under 0.05 eV, and any change that r²SCAN found in a larger supercell is added in each. Unless it's noted otherwise, the r²SCAN and rev-vdW-DF2 values are VASP's, shifted by our DFT code's difference from it on single points in r²SCAN. The HSE06 value comes from the same code and supercells as its levels, with no dispersion forces. The rev-vdW-DF2 value comes from single points in VASP on r²SCAN's structures and spins, at each charge within 0.5 eV of the lowest in r²SCAN. HSE06's and rev-vdW-DF2's formation energies haven't been checked against measurements."], "members": [{"member": "H", "r²SCAN": 2.96, "HSE06": 2.79, "rev-vdW-DF2": 3.03}, {"member": "B", "note": "The shift of VASP's values is 0.61 eV downwards. At a charge of −2 the larger supercell gave no usable energy for its lowest state.", "r²SCAN": 1.22, "rev-vdW-DF2": 1.65}, {"member": "C", "note": "The shift of VASP's values is 0.85 eV downwards.", "r²SCAN": 4.81, "rev-vdW-DF2": 5.11}, {"member": "N", "r²SCAN": 4.98, "HSE06": 4.94, "rev-vdW-DF2": 4.8}, {"member": "F", "r²SCAN": -2.08, "HSE06": -2.02, "rev-vdW-DF2": -1.79}, {"member": "Si", "note": "The shift of VASP's values is 0.82 eV downwards. HSE06 isn't given the part of the larger supercell's change that it has already gained.", "r²SCAN": 2.89, "HSE06": 2.82, "rev-vdW-DF2": 3.41}, {"member": "P", "note": "The shift of VASP's values is 0.57 eV downwards. It was also given starting structures that our other runs suggested, which other members may have lacked.", "r²SCAN": 4.33, "HSE06": 4.0, "rev-vdW-DF2": 4.92}, {"member": "S", "note": "The shift of VASP's values is 0.24 eV downwards.", "r²SCAN": 4.26, "HSE06": 4.01, "rev-vdW-DF2": 4.17}, {"member": "Cl", "note": "The shift of VASP's values is 0.28 eV downwards.", "r²SCAN": 2.02, "HSE06": 1.98, "rev-vdW-DF2": 2.03}, {"member": "As", "note": "The shift of VASP's values is 0.46 eV downwards.", "r²SCAN": 6.77, "HSE06": 6.6, "rev-vdW-DF2": 6.81}, {"member": "Se", "note": "The shift of VASP's values is 0.29 eV downwards.", "r²SCAN": 5.72, "HSE06": 5.35, "rev-vdW-DF2": 5.68}, {"member": "Br", "note": "The shift of VASP's values is 0.32 eV downwards.", "r²SCAN": 4.04, "HSE06": 3.78, "rev-vdW-DF2": 4.09}], "agreement": {"margin": 0.1, "all methods": {"on_each_member's_sign": {"agree": 12, "disagree": 0}, "on_each_pair's_order": {"agree": 61, "disagree": 2, "too_close_to_tell": 3}}, "rev-vdW-DF2 against r²SCAN": {"on_each_member's_sign": {"agree": 12, "disagree": 0}, "on_each_pair's_order": {"agree": 61, "disagree": 2, "too_close_to_tell": 3}, "mean_difference": 0.166, "mean_absolute_difference_as_percent_of_the_mean_size": 5.7, "mean_absolute_difference_in_changes_between_members_as_percent_of_their_mean_size": 11.3}, "HSE06 against r²SCAN": {"on_each_member's_sign": {"agree": 10, "disagree": 0}, "on_each_pair's_order": {"agree": 43, "disagree": 0, "too_close_to_tell": 2}, "mean_difference": -0.164, "mean_absolute_difference_as_percent_of_the_mean_size": 4.4, "mean_absolute_difference_in_changes_between_members_as_percent_of_their_mean_size": 6.3}}}, {"quantity": "its charge with the Fermi level in mid-gap", "methods_and_checks": ["Each member is one guest atom in a supercell at one k-point, corrected for the cell's size, and usually by a larger cell in r²SCAN, which in narrow gaps has four. With VASP its structures were searched for in PBEsol and relaxed in r²SCAN, with rVV10 where that is named. The hybrids HSE06 and DD-RSH-CAM, in our DFT code, start mainly from those and from each other's, and r²SCAN's levels are set against HSE06's band edges, so the three aren't independent. Spin–orbit coupling is left out. Where an element has several sites, members may be on different ones. A value that isn't settled is left out, and the members' own records have further doubts. On 104 measured levels r²SCAN was 14% of the gap off on average, which passed our mark. It missed on 3d metals on a site and in Ge. On 105 measured levels HSE06 was 13% of the gap off on average, which passed our mark. It missed on 3d metals on a site, on interstitials and in Ge. On 98 measured levels DD-RSH-CAM was 16% of the gap off on average, which passed our mark. It missed on 3d metals on a site, on interstitials, in Ge, on single acceptors, on interstitial hydrogen and on 3d metals. The tests of the method as it's run here weren't blind: the calculation, and our rules for which values count, were refined after results on those cases had been seen, though nothing was fitted to them. In earlier blind tests against measurement, all three passed our mark on hydrogen and missed it on single donors, and r²SCAN passed it on 3d metals and missed it on single acceptors. In the tallies, a charge of 0 or two equal charges count as too close to tell."], "members": [{"member": "H", "r²SCAN": 1.0, "HSE06": 1.0, "DD-RSH-CAM": 1.0}, {"member": "B", "note": "At a charge of −2 the larger supercell gave no usable energy for its lowest state.", "r²SCAN": 5.0}, {"member": "C", "r²SCAN": 6.0, "DD-RSH-CAM": 6.0}, {"member": "N", "r²SCAN": -1.0, "HSE06": -1.0, "DD-RSH-CAM": -1.0}, {"member": "F", "r²SCAN": 1.0, "HSE06": 1.0, "DD-RSH-CAM": 1.0}, {"member": "Si", "note": "HSE06 isn't given the part of the larger supercell's change that it has already gained.", "r²SCAN": 6.0, "HSE06": 6.0, "DD-RSH-CAM": 6.0}, {"member": "P", "note": "It was also given starting structures that our other runs suggested, which other members may have lacked.", "r²SCAN": 5.0, "HSE06": 5.0}, {"member": "S", "r²SCAN": 0.0, "HSE06": 0.0, "DD-RSH-CAM": 0.0}, {"member": "Cl", "r²SCAN": 1.0, "HSE06": 1.0, "DD-RSH-CAM": 1.0}, {"member": "As", "r²SCAN": 3.0, "HSE06": 3.0, "DD-RSH-CAM": 3.0}, {"member": "Se", "r²SCAN": 0.0, "HSE06": 0.0, "DD-RSH-CAM": 0.0}, {"member": "Br", "r²SCAN": 1.0, "HSE06": 1.0, "DD-RSH-CAM": 1.0}], "agreement": {"all methods": {"on_each_member's_sign": {"agree": 9, "disagree": 0, "too_close_to_tell": 2}, "on_each_pair's_order": {"agree": 46, "disagree": 0, "too_close_to_tell": 8}}, "HSE06 against r²SCAN": {"on_each_member's_sign": {"agree": 8, "disagree": 0, "too_close_to_tell": 2}, "on_each_pair's_order": {"agree": 38, "disagree": 0, "too_close_to_tell": 7}, "mean_difference": 0.0, "mean_absolute_difference_as_percent_of_the_mean_size": 0.0, "mean_absolute_difference_in_changes_between_members_as_percent_of_their_mean_size": 0.0}, "DD-RSH-CAM against r²SCAN": {"on_each_member's_sign": {"agree": 8, "disagree": 0, "too_close_to_tell": 2}, "on_each_pair's_order": {"agree": 37, "disagree": 0, "too_close_to_tell": 8}, "mean_difference": 0.0, "mean_absolute_difference_as_percent_of_the_mean_size": 0.0, "mean_absolute_difference_in_changes_between_members_as_percent_of_their_mean_size": 0.0}}}, {"quantity": "the distance from the guest to its nearest atom at that charge, in Å", "methods_and_checks": ["It is VASP's, in the first supercell, after a search in PBEsol, and wasn't checked against measurement. Each functional relaxes from the last one's structure, and stops once it's predicted to gain under 8 meV more (16 in r²SCAN, after its first step), so distances may be a few hundredths of an Å off its own minimum, or still the last one's."], "members": [{"member": "H", "r²SCAN": 2.14}, {"member": "B", "note": "At a charge of −2 the larger supercell gave no usable energy for its lowest state."}, {"member": "C"}, {"member": "N", "r²SCAN": 1.89}, {"member": "F", "r²SCAN": 2.2}, {"member": "Si", "note": "HSE06 isn't given the part of the larger supercell's change that it has already gained."}, {"member": "P", "note": "It was also given starting structures that our other runs suggested, which other members may have lacked."}, {"member": "S", "r²SCAN": 2.26}, {"member": "Cl", "r²SCAN": 2.34}, {"member": "As"}, {"member": "Se", "r²SCAN": 2.33}, {"member": "Br", "r²SCAN": 2.39}]}]}